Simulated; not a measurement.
{"formula": "SrZnF6", "space_group": "P-1", "property": "electric field gradients and quadrupole couplings", "method": {"name": "r²SCAN", "program": "dft", "known_error": "In our tests on 74 crystals, none a known magnet or with a U, 83 quadrupole couplings lay typically 10% from the measured ones, but small ones can be far off, and in four salts with nearly degenerate d orbitals Fe's Mössbauer splittings were mostly 1.6 to 3 times too large."}, "notes": ["The gradients are for atoms at rest. Vzz is the tensor's principal value of largest size. A coupling is the size of eQVzz/h, for the isotope's tabulated quadrupole moment Q (Stone, IAEA, INDC(NDS)-0833, 2021). A site's number counts its element's sites in the structure's order.", "The gradients are those of the magnetic state, whose order, uneven filling of the orbitals or slight distortion can give a site a gradient or an asymmetry that the structure's symmetry forbids. Where it makes a site's atoms differ, the largest is given. An NQR line leaves out the hyperfine field of that order, which would split it.", "The remaining notes are on the crystal's structure and ground state.", "Where the moments lie on non-metals, the gap in r²SCAN can be far narrower than a hybrid functional's.", "r²SCAN can choose the wrong magnetic order, or give one to a crystal that really has none."], "caution": "The crystal's structure or ground state is in some doubt; see the notes after the results.", "values": {"sites": {"Sr": {"Vzz_1e21_V_per_m2": -5.83, "asymmetry": 0.7, "isotope": "87Sr", "quadrupole_coupling_size_MHz": 43.0, "highest_NQR_line_MHz": 6.87}, "Zn": {"Vzz_1e21_V_per_m2": -5.62, "asymmetry": 0.44, "Vzz_axis": "towards a neighbouring F", "isotope": "67Zn", "quadrupole_coupling_size_MHz": 16.6, "highest_NQR_line_MHz": 4.8}, "F1": {"Vzz_1e21_V_per_m2": 22.3, "asymmetry": 0.23}, "F2": {"Vzz_1e21_V_per_m2": 21.5, "asymmetry": 0.22}, "F3": {"Vzz_1e21_V_per_m2": 7.45, "asymmetry": 0.3}}}, "structure": {"cell": {"a": 4.292, "b": 4.851, "c": 5.162, "alpha": 79.33, "beta": 91.16, "gamma": 82.56}, "sites": [["Sr", "1a", 0, 0, 0], ["Zn", "1h", 0.5, 0.5, 0.5], ["F", "2i", 0.1321, 0.7353, 0.6228], ["F", "2i", 0.2133, 0.4367, 0.1971], ["F", "2i", 0.4618, 0.1652, 0.7553]], "relaxed_in": "r²SCAN", "starting_structure": "a calculated one from the Alexandria database"}, "ground_state": {"method": "r²SCAN", "program": "dft", "energy_above_hull_meV_per_atom": 93, "magnetic_order": "ferromagnetic", "kind_of_order_is_decided_in_this_method": false}, "notes_on_the_results": {"notes": ["The remaining notes are on the crystal's structure and ground state.", "Started from a learned potential's guess instead, DFT relaxes the crystal into another form, with space group R-3 and 12.29 Å³ per atom, which is 6 meV per atom lower, and which the energy above the hull doesn't count.", "The magnetic order is undecided, since the lowest states are too close to rank with confidence.", "The gap depends on the order: in r²SCAN and on the same k-points, another state, with opposed spins and no net moment, has a gap that is 0.27 eV wider."]}, "run_times": {"this_property": ["r²SCAN single point with electric field gradients (8 atoms, 400 k-points, spin-polarised): 24 s on 16 vCPUs (AMD EPYC)."]}}